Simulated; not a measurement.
{"formula": "Ti2Pt2GeSi", "space_group": "Pm", "property": "refractive index and optical absorption", "method": {"name": "r²SCAN by independent particles, moved to HSE06's gap, without excitons, local fields, phonons or spin–orbit coupling", "program": "dft", "known_error": "In our tests on 54 crystals with direct gaps over 1.2 eV, it missed the refractive index measured below the gap by 3% on average, while Abbe numbers were about a quarter too high, and absorption near the edge was often only half the measured."}, "notes": ["If p, d or f levels of Pt form a band edge, spin–orbit coupling mixes them, which can brighten a weak or forbidden transition, though not one that parity forbids.", "The onsets share the error of HSE06's gap. In our tests on nine compounds of Pd, Pt or Ir without moments, none an oxide, fluoride or chloride, HSE06 missed the measured gap by 0.3 eV on average, either way.", "The remaining notes are on the crystal's structure and ground state.", "In an intermetallic compound, boride, carbide or silicide of a transition metal, the gap in r²SCAN can be too wide as well as too narrow.", "With spin–orbit coupling a gap in r²SCAN is usually too narrow, so it needn't be nearer the real one than the gap without."], "caution": "Some of these results are doubtful; see the notes after them.", "structure": {"cell": {"a": 10.231, "b": 4.175, "c": 10.234, "beta": 109.45}, "sites": [["Ti", "1a", 0, 0, 0], ["Ti", "1a", 0.2484, 0, 0.7461], ["Ti", "1a", 0.4968, 0, 0.4967], ["Ti", "1a", 0.7458, 0, 0.2471], ["Ti", "1b", 0.1223, 0.5, 0.3737], ["Ti", "1b", 0.3727, 0.5, 0.1227], ["Ti", "1b", 0.6248, 0.5, 0.8726], ["Ti", "1b", 0.8713, 0.5, 0.6212], ["Pt", "1a", 0.2509, 0, 0.4972], ["Pt", "1a", 0.4959, 0, 0.2503], ["Pt", "1a", 0.7533, 0, 0.002], ["Pt", "1a", 0.9977, 0, 0.7474], ["Pt", "1b", 0.1239, 0.5, 0.1284], ["Pt", "1b", 0.3741, 0.5, 0.8676], ["Pt", "1b", 0.6187, 0.5, 0.6184], ["Pt", "1b", 0.867, 0.5, 0.3682], ["Ge", "1a", 0.4987, 0, 0.9977], ["Ge", "1a", 0.7474, 0, 0.7476], ["Ge", "1a", 0.997, 0, 0.4964], ["Ge", "1b", 0.1239, 0.5, 0.874], ["Si", "1a", 0.2478, 0, 0.2486], ["Si", "1b", 0.3728, 0.5, 0.6213], ["Si", "1b", 0.6209, 0.5, 0.3717], ["Si", "1b", 0.8737, 0.5, 0.1236]], "relaxed_in": "r²SCAN", "starting_structure": "a calculated one from the Open Quantum Materials Database"}, "values": {"refractive_index_at_long_wavelengths": 3.88, "electronic_permittivity": 15.0, "refractive_index_at_589_nm": 4.72, "birefringence_at_long_wavelengths": 0.003, "birefringence_at_589_nm": 0.006, "abbe_number": null, "onset_of_direct_absorption_at_1_per_μm_eV": 2.5, "onset_above_band_gap_eV": 0.85, "onset_of_direct_absorption_at_10_per_μm_eV": 2.69, "direct_absorption_at_589_nm_per_μm": 0.069, "efficiency_of_an_ideal_solar_cell_0.5_μm_thick_by_direct_absorption_percent": 9.4}, "ground_state": {"method": "r²SCAN", "program": "dft", "energy_above_hull_meV_per_atom": 5, "magnetic_order": "none"}, "notes_on_the_results": {"notes": ["Every transition is moved up by 0.57 eV, which makes the least direct gap 1.66 eV, as in HSE06. That is also its band gap, to within 0.02 eV.", "The transition across r²SCAN's least direct gap, at Γ, is forbidden or nearly so: its Kane energy 2|p|²/m is under 0.01 eV. The first transition at that point whose mean Kane energy is 1 eV or more lies 1.06 eV higher.", "Direct absorption that is under 1 per μm, but can still matter in a thick piece, begins at the least direct gap of 1.66 eV.", "The polarisations' onsets lie close together: their spread, from where one reaches 1 per μm to where all do, is 0.05 eV.", "Up to 9 eV, the mean ε₂, smoothed by 0.1 eV, has peaks of 50 at 3.0 eV, 21 at 5.0 eV, 17 at 6.2 eV and 8.0 at 8.6 eV.", "Light of 589 nm lies above the direct gap, so the index there is the real part of a complex one, which we haven't tested and which can change fast with the wavelength. The mean index rises by 1.3858 from 656 to 486 nm, for an Abbe number of 2.7, which doesn't count, since the crystal absorbs at or near those wavelengths.", "Sunlight (AM1.5G) offers 24.1 mA/cm² above the band gap of 1.65 eV, of which a film 500 nm thick on a mirror, with no reflection at its front, absorbs 7.7. With only the radiative loss of a perfect absorber with that gap, a film's efficiency would be 9.4%.", "Spin–orbit coupling, which is left out, narrows the least direct gap by 0.11 eV, and may move the onsets by as much.", "The remaining notes are on the crystal's structure and ground state.", "The ground state's band edges weren't searched for again with spin–orbit coupling, so its gap with that may be too wide."]}, "run_times": {"this_property": ["HSE06 single point with band energies (24 atoms, 48 k-points, bands at 5 k-points): 65 s on 32 vCPUs (AMD EPYC).", "r²SCAN single point with independent-particle optics (24 atoms, 48 k-points, 319 bands, k·p interpolation between the k-points): 6.9 min on 4 vCPUs (AMD EPYC).", "r²SCAN single point with independent-particle optics (24 atoms, 48 k-points, 1 k-point for the optics, 113 empty bands): 2.4 min on 4 vCPUs (AMD EPYC).", "Together these used 72 vCPU-minutes."]}}